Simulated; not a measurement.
{"formula": "Ti2In0.75Al0.25N", "space_group": "P6_3/mmc", "property": "random alloy", "of": {"alloy": "Ti2In1-xAlxN", "x": 0.25}, "method": {"name": "r²SCAN on a special quasirandom cell of 64 atoms, at 0 K and without the entropy of mixing", "program": "The DFT code, and icet 4.0 for the arrangement", "known_error": "We have no test on such alloys, and in our tests on eight alloys of two metals, the mixing energy missed the measured or fitted one by 17 meV per atom on average, and by 48 in Cu–Au."}, "notes": ["Neither end member was found to have moments, and the cell was calculated without spin.", "The cell holds only 4 Al atoms, so it is a rough stand-in for a random alloy.", "The distances are means over each shared site's 12 nearest atoms.", "Our list of phases has no other structure of this formula, so none was compared."], "structure": {"cell": {"a": 3.043, "c": 13.947}, "sites": [["Ti", "4f", "1/3", "2/3", 0.5812], [{"In": 0.75, "Al": 0.25}, "2c", "1/3", "2/3", 0.25], ["N", "2a", 0, 0, 0]], "relaxed_in": "r²SCAN", "starting_structure": "one between the relaxed Ti2InN and Ti2AlN, both begun in the structure of Ti2InN, which is a calculated one from the Materials Project"}, "values": {"mixing_energy_meV_per_atom": 5.2, "interaction_parameter_eV_per_shared_site": 0.111, "formation_energy_eV_per_atom": -1.225, "density_g_per_cm3": 6.01, "volume_Å3_per_atom": 13.99, "volume_above_vegards_law_percent": 0.0, "mean_nearest_neighbour_distances_Å": {"Ti–In": 2.95, "Ti–Al": 2.91, "In–In": 3.06, "In–Al": 3.03, "Al–Al": 2.98}}, "ground_state": {"method": "r²SCAN", "program": "dft", "energy_above_hull_meV_per_atom": 5}, "notes_on_the_results": {"notes": ["The mixing energy takes the end members on the cell's own k-points, and would be 5.3 meV per atom with them on their usual meshes. In our tests on small cells of metals, the k-points left errors of up to 4 meV per atom in the mixing energy.", "The structure is the supercell's average, in Ti2InN's symmetry, and the atoms lie up to 0.07 Å from its sites. A learned potential took the relaxation's first steps, and DFT finished it.", "The formation energy is relative to ω-Ti (lower in r²SCAN than its usual form), fcc Al, tetragonal In and N₂ molecules."]}, "run_times": {"this_property": ["r²SCAN single point, 16 runs: from 5 s (8 atoms, 432 k-points, light settings) to 16 s (16 atoms, 216 k-points, spin-polarised, light settings) on 4 vCPUs, summing to 2.6 min.", "r²SCAN single point, 3 runs: from 13 s (8 atoms, 864 k-points) to 2.6 min (64 atoms, 108 k-points) on 16 vCPUs (AMD EPYC), summing to 3.3 min.", "r²SCAN relaxation, 3 runs (8 atoms): from 13 s (441 k-points, 7 steps) to 53 s (1,024 k-points, 5 steps) on 4 vCPUs, summing to 92 s.", "r²SCAN relaxation, 2 runs (4 steps): 9 s (8 atoms, 1,156 k-points) and 3.3 min (64 atoms, 60 k-points) on 16 vCPUs (AMD EPYC).", "r²SCAN single point with band energies, 2 runs (8 atoms, 507 k-points): 13 s (bands at 164 k-points) and 16 s (bands at 174 k-points) on 4 vCPUs.", "The learned potential PET-MAD, first guess at the structure, which DFT may not use (8 atoms): 10 s on 4 vCPUs (Intel Xeon).", "The learned potential PET-MAD, relaxations of the shaken end members, with the choice of their supercell, 2 runs: 28 s (64 atoms) and 36 s (120 atoms) on 4 vCPUs (AMD EPYC).", "HSE06 single point with band energies, 2 runs (8 atoms, 162 k-points, bands at 8 k-points): 64 to 86 s each on 16 vCPUs (AMD EPYC).", "icet and the learned potential PET-MAD, search for a special quasirandom structure, and its relaxation to start DFT from (64 atoms): 24 s on 4 vCPUs (Intel Xeon).", "Together these used 2.9 vCPU-hours.", "Its runs, timed or not, include those on its pure end members."]}}